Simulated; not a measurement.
{"formula": "Zr2FeGa3", "space_group": "P6_3/mmc", "property": "plasma frequency and Fermi velocity", "method": {"name": "r²SCAN", "program": "The DFT code and BoltzTraP2 26.3.1", "known_error": "In our tests on 28 metals, its plasma frequencies missed the measured ones by 13% in the median and were mostly too high, most of all in the magnets Fe and FeSn, at 1.7 and 2.6 times the measured."}, "notes": ["BoltzTraP2 interpolated the bands from 630 irreducible k-points. The sums over the Fermi surface are at 300 K, without spin–orbit coupling, averaged over magnetic domains. The plasma frequency is Drude's, unscreened. All electrons are taken to have one mean free path λ, which isn't calculated. Correlations that make electrons heavier are left out.", "These are the figures of the magnetic order that is given, and can change much with that order.", "The remaining notes are on the crystal's structure and ground state.", "r²SCAN puts the magnetic metals Cr, Fe and Co too low in energy beside many of their compounds, so one that has been made can seem unstable, most of all where that element is among its competing phases.", "r²SCAN can give a metal moments that are too large, or that the real one lacks, and can choose the wrong order."], "caution": "The crystal's structure or ground state is in some doubt; see the notes after the results.", "structure": {"cell": {"a": 5.222, "c": 8.373}, "sites": [["Zr", "4f", "1/3", "2/3", 0.0595], ["Fe", "2a", 0, 0, 0], ["Ga", "6h", 0.8318, 0.6636, 0.25]], "relaxed_in": "r²SCAN", "starting_structure": "a calculated one from the Alexandria database"}, "values": {"plasma_frequency_eV": 2.18, "rms_fermi_velocity_1e5_m_per_s": 2.4, "resistivity_times_mean_free_path_1e-16_ohm_m2": 27.0, "lowest_plasma_frequency_eV": 1.8, "highest_plasma_frequency_eV": 2.8, "resistivity_times_mean_free_path_along_best_axis_1e-16_ohm_m2": 15.9, "resistivity_times_mean_free_path_along_worst_axis_1e-16_ohm_m2": 41.4}, "ground_state": {"method": "r²SCAN", "program": "dft", "energy_above_hull_meV_per_atom": 57, "magnetic_order": "antiferromagnetic"}, "notes_on_the_results": {"notes": ["The plasma frequency is 1.80 eV in the ab plane and 2.80 along c, with a root mean square of 2.18. On their own k-mesh, these sums have 0.52 states per eV and atom at the Fermi level.", "The resistivity times λ is 41.4 × 10⁻¹⁶ Ω m² in the ab plane and 15.9 along c, with a harmonic mean of 27.0.", "The remaining notes are on the crystal's structure and ground state.", "A non-collinear magnetic order, of which none was calculated, is likely to be lower.", "In its magnetic order, a distortion strains the crystal by up to 0.3%, which is averaged out in the structure that is given."]}, "run_times": {"this_property": ["r²SCAN single point with band energies, 8 runs (24 atoms, 224 k-points, spin-polarised): from 34 s (bands at 48 k-points) to 2.4 min (bands at 320 k-points) on 16 vCPUs (AMD EPYC), summing to 12 min.", "BoltzTraP2, band interpolation and Boltzmann transport, 4 runs (24 atoms, 24 bands): from 6 s (48 irreducible k-points) to 8 s (630 irreducible k-points) on 4 vCPUs (AMD EPYC), summing to 26 s.", "Together these used 3.3 vCPU-hours."]}}